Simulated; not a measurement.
{"formula": "IrZnIn2", "space_group": "P6_3/mmc", "property": "plasma frequency and Fermi velocity", "method": {"name": "r²SCAN", "program": "The DFT code and BoltzTraP2 26.3.1", "known_error": "In our tests on 28 metals, its plasma frequencies missed the measured ones by 13% in the median and were mostly too high, most of all in the magnets Fe and FeSn, at 1.7 and 2.6 times the measured."}, "notes": ["BoltzTraP2 interpolated the bands from 135 irreducible k-points. The sums over the Fermi surface are at 300 K, without spin–orbit coupling. The plasma frequency is Drude's, unscreened. All electrons are taken to have one mean free path λ, which isn't calculated. Correlations that make electrons heavier are left out."], "values": {"plasma_frequency_eV": 5.02, "rms_fermi_velocity_1e5_m_per_s": 9.12, "resistivity_times_mean_free_path_1e-16_ohm_m2": 18.0, "lowest_plasma_frequency_eV": 3.55, "highest_plasma_frequency_eV": 5.61, "resistivity_times_mean_free_path_along_best_axis_1e-16_ohm_m2": 14.6, "resistivity_times_mean_free_path_along_worst_axis_1e-16_ohm_m2": 34.3}, "structure": {"cell": {"a": 4.443, "c": 8.602}, "sites": [["Ir", "2c", "1/3", "2/3", 0.25], ["Zn", "2b", 0, 0, 0.25], ["In", "4f", "1/3", "2/3", 0.5818]], "relaxed_in": "r²SCAN", "starting_structure": "a calculated one from the Alexandria database"}, "ground_state": {"method": "r²SCAN", "program": "dft", "energy_above_hull_meV_per_atom": 54, "magnetic_order": "none"}, "notes_on_the_results": {"notes": ["The plasma frequency is 5.61 eV in the ab plane and 3.55 along c, with a root mean square of 5.02. On their own k-mesh, these sums have 0.21 states per eV and atom at the Fermi level.", "The resistivity times λ is 14.6 × 10⁻¹⁶ Ω m² in the ab plane and 34.3 along c, with a harmonic mean of 18.0."]}, "run_times": {"this_property": ["r²SCAN single point with band energies, 2 runs (8 atoms, 405 k-points): 10 s (bands at 64 k-points) and 14 s (bands at 135 k-points) on 4 vCPUs (AMD EPYC).", "r²SCAN single point with band energies (8 atoms, 405 k-points, bands at 320 k-points): 11 s on 16 vCPUs (AMD EPYC).", "BoltzTraP2, band interpolation and Boltzmann transport, 2 runs (8 atoms, 4 bands): 10 s (64 irreducible k-points) and 10 s (135 irreducible k-points) on 4 vCPUs (AMD EPYC).", "Together these used 5.9 vCPU-minutes."]}}